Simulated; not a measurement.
{"what": "the C 1s, Hf 4f, Ti 2p and O 1s XPS lines at a defect", "defect": "C in place of O", "place": "1.4 Å from the electrode's outer plane at interface 1", "stack": "orthorhombic Hf₀.₅Zr₀.₅O₂ between TiN(111) electrodes with 5.6 more O per nm²", "series": ["XPS lines: C in place of O, in a stack of orthorhombic Hf₀.₅Zr₀.₅O₂ between TiN(111) electrodes with 5.6 more O per nm², by its depth", "XPS lines: Impurities in place of O at interface 1, in a stack of orthorhombic Hf₀.₅Zr₀.₅O₂ between TiN(111) electrodes with 5.6 more O per nm², by the element", "XPS lines: C in place of O at the interface, for orthorhombic Hf₀.₅Zr₀.₅O₂ between electrodes, by the electrode"], "model": "The clean cell has 374 atoms and an area of 160 Å², with sides of 15.2 and 10.5 Å. It repeats the electrode and the oxide with no vacuum, so it's a shorted capacitor with two interfaces, whose outer planes of metal are 18.1 Å apart. The electrode is 7 atomic planes of rock-salt TiN(111), ending in Ti. It's strained by +1.6% and +1.3% in the plane, to fit the oxide, which has r²SCAN's lattice. The oxide has 9 O atoms beyond its formula for each interface. Its interior is polarised across the layers, from interface 2 towards interface 1, and its planes of Hf and Zr alternate. From interface 1 to 2, its planes of 12 cations have 20, 24, 25, 24, 24, 24 and 21 O atoms before, between and after them. The oxide's first layer at interface 1 is polarised the other way, which makes a head-to-head wall about 5 Å in, with an extra O atom. The learned potential PET-MAD annealed its faces from 2200 K, with springs that kept the electrode whole and the layers from mixing. r²SCAN took the lowest of 3 such stacks, tried 14 local disturbances on it (none of the last round lowered it by over 0.06 eV), and relaxed its atoms and period. It is one model, and a real interface has many structures. The Zr atoms at the head-to-head wall can trap electrons, which then count in the charge state of a defect beside them.", "method": "XPS binding energies by ΔSCF in VASP 6.6.1, with plane waves to 420 eV and PAW potentials, in the meta-GGA r²SCAN, the meta-GGA LAK and the GGA PBEsol, each self-consistent. A binding energy is the total energy with one core electron taken from one atom, less the ground state's, with the atoms held. The valence electrons relax about the hole. The hole is spherical and has no spin, and the other core electrons are frozen, so there are no multiplets, spin–orbit splittings, satellites or widths. The structures were relaxed beforehand in our DFT code's r²SCAN. The runs have the one k-point (¼, ¼, 0), 0.2 eV of Gaussian smearing and no spin. The electron goes to the Fermi level, so the cell stays neutral. The hole's periodic images are removed by this study's own model of a Gaussian charge between grounded plates, with the oxide's calculated optical permittivity. The metal's electrons screen the hole, partly on its own atom, whose gain is counted in the bands within about 1 eV of the Fermi level. Holes are made only in the metal and within about 5.5 Å of it, since in so small a cell a further one and its images can pull the oxide's conduction band down to the Fermi level. The defect has the lowest form that a search found near its site, from starts that were built by rule or proposed by learned potentials. It's named as it was built, and its bonds show what it became. Only a few of the added and near atoms have a hole. Most near ones were picked for a bond to an added atom or for the largest change of their potential in our DFT code, so they aren't typical. The Fermi level sets its charge. Its own images are removed by that model too, with the static permittivity and a charge that is fitted to the far atoms' levels. The PAW files are C, Hf_sv_GW, N, O, Ti_sv and Zr_sv. Where mixing didn't settle, a run went on by direct minimisation, and any error from FEXCP is that first try's.", "known_errors": "Against measurements, this study's HSE06 values (r²SCAN's at metals) were off on average by 0.32 eV (28.4%) in 55 shifts of atoms at interfaces or defects (with the right sign in 50 of the 51 of 0.3 eV or more), 0.33 eV (12.1%) in 16 shifts between layers (with the right sign in 16 of the 16 of 0.3 eV or more) and 0.42 eV (42% of a typical shift of 1 eV) in 38 lines counted from another element's or from a metal's Fermi level. Our marks are 25% with nine right signs in ten for each of the first two groups, and 0.5 eV for the third. By those, the first misses. Without GeO₂'s values, whose miss led us to change Ge's PAW file, the first group was 0.29 eV (26.6%) off, and the first misses. 49 more measured values have no calculated one. A measured peak's assignment to a bonding is itself often inferred, and some were measured on another shell, as Ga's and Ge's 3d. Of the shifts in the first two groups, O's 12 were 0.50 eV (32.1%) off. As a test of the frozen core, HSE06's shifts between gas molecules were set against all-electron ΔSCF in PySCF: C 1s was, on average over 6 shifts, 0.09 eV (2%) off, mostly too large; Hf 4f was, on average over 3 shifts, 0.29 eV (21%) too large; Ti 2p was, in one shift, 0.29 eV (7%) too large; O 1s was, on average over 15 shifts, 0.02 eV (1%) off. The oxide's binding energies include this model's interface dipole, and are probably too high: against 18 measurements, such stacks' barriers for electrons in our DFT code's HSE06 were 0.8 eV off on average (25%) with oxidised interfaces and 1.3 eV (42%) with stoichiometric ones, mostly too low. In r²SCAN, in two stacks on Ru, a 4 × 4 mesh of k-points lowered the metal's line by 0.12 to 0.13 eV, which can be most of a metal atom's shift, and six of the oxide's by up to 0.06 eV (6% of a shift of 1 eV). In four stacks, twice the area moved eight of the oxide's lines by −0.07 to +0.12 eV. It raised most those whose hole draws part of an electron into the oxide, as happens where the barrier is low. ", "notes": ["The oxide's first layer at interface 1 is polarised the other way, which makes a head-to-head wall about 5 Å in, with an extra O atom. The Zr atoms at the head-to-head wall can trap electrons, which then count in the charge state of a defect beside them.", "No value is given where the hole and its periodic images pull an empty level of the oxide down to the Fermi level, and so draw electrons from the metal, which sudden photoemission need not do. That is so in r²SCAN, LAK and PBEsol for Hf299 in the clean stack, Hf303 in the clean stack, Hf308 in the clean stack, O186 in the clean stack, O174 in the clean stack and O182 in the clean stack, and in PBEsol for O182 with the defect.", "A hole within 3.5 Å of the metal can take much of an electron from it. Its value is then that of this well-screened state, which lies up to about 1 eV under the poorly screened one, may hold only part of the line's intensity, and doesn't count in a mean line. That is so in r²SCAN, LAK and PBEsol for Hf159 in the clean stack and Hf159 with the defect."], "conventions": "A shift is positive where the binding energy is higher, and counts from a layer's mean line in the clean stack: Hf 4f and O 1s from that of the orthorhombic Hf₀.₅Zr₀.₅O₂ and Ti 2p from that of the electrode. A mean line is that of the layer's regular inner atoms, with their mean initial state and the mean screening of up to three of them. In the oxide they are those 3 to 5.5 Å from the metal, which screens them more than it would a thick film, and so unevenly that this zero is uncertain by a few tenths of an eV. A shift's initial-state part is that of the core's Kohn–Sham level in the ground state, and its final-state part is the rest, which comes from how the hole is screened. Each binding energy is calculated as a difference from the same line in a gas, and put on an absolute scale by the measured C 1s at 290.91 eV in CH₄ (as given in Huang, J. Chem. Theory Comput., 20, 7990, 2024), Ti 2p₃/₂ at 465.4 eV in TiCl₄ (as given in Kahk, Faraday Discuss., 236, 364, 2022) and O 1s at 539.9 eV in H₂O (as given in Huang, J. Chem. Theory Comput., 20, 7990, 2024). A shift uses no measured value. Bader charges are our DFT code's, in r²SCAN, without the hole. Atoms keep their numbers in the clean stack. A depth counts from the plane that divides two layers, which an interface's own atoms can lie on either side of. Added atoms follow the last. A change is an atom's binding energy with the defect, less its own in the clean stack. Places in Å count from the defect's centre, with z across the layers.", "mean_lines_of_the_clean_stack": [{"line": "Ti 2p", "layer": "electrode", "inner_atoms": 40, "of_which_a_hole_counts_in_the_mean": 1, "shift_eV": "the zero", "Ti 2p₃/₂ binding energy from the Fermi level, eV": {"r²SCAN": 455.15, "LAK": 455.02, "PBEsol": 455.59}, "standard_deviation_of_their_initial_state_shifts_in_PBEsol_eV": 0.03}, {"line": "Hf 4f", "layer": "orthorhombic Hf₀.₅Zr₀.₅O₂", "inner_atoms": 12, "of_which_a_hole_counts_in_the_mean": 0, "shift_eV": "the zero", "standard_deviation_of_their_initial_state_shifts_in_PBEsol_eV": 0.11}, {"line": "O 1s", "layer": "orthorhombic Hf₀.₅Zr₀.₅O₂", "inner_atoms": 49, "of_which_a_hole_counts_in_the_mean": 1, "shift_eV": "the zero", "O 1s binding energy from the Fermi level, eV": {"r²SCAN": 531.78, "LAK": 531.75, "PBEsol": 531.77}, "standard_deviation_of_their_initial_state_shifts_in_PBEsol_eV": 0.37, "part of the line that is screening by the other layers, in the continuum model, eV": -0.31}], "the_same_atoms_in_the_clean_stack": [{"atom": "Hf159", "place": "2.8 Å into the orthorhombic Hf₀.₅Zr₀.₅O₂ from the electrode's outer plane at interface 1", "bonds_angstrom": {"O172": 1.995, "O175": 2.092, "O146": 2.1, "O182": 2.169, "O181": 2.212, "O357": 2.218, "O360": 2.352}, "bader_charge": 2.67, "Hf 4f binding energy from the Fermi level, less that of gaseous HfF₄ from the vacuum, eV": {"r²SCAN": -8.12, "LAK": -7.96, "PBEsol": -8.15}, "its_gain_of_electrons_with_the_hole_in_r²SCAN": 0.7}, {"atom": "Ti127", "place": "in the electrode's outer plane at interface 1", "bonds_angstrom": {"N107": 2.048, "N102": 2.066, "N106": 2.086, "O361": 2.131, "O146": 2.156, "O145": 2.179}, "bader_charge": 1.77, "Ti 2p shift, eV": {"r²SCAN": -0.27, "LAK": -0.3, "PBEsol": -0.23}, "parts_of_PBEsol's_shift_eV": {"initial_state": -0.04, "final_state": -0.19}, "Ti 2p₃/₂ binding energy from the Fermi level, eV": {"r²SCAN": 454.88, "LAK": 454.72, "PBEsol": 455.37}}, {"atom": "O182", "place": "4.2 Å into the orthorhombic Hf₀.₅Zr₀.₅O₂ from the electrode's outer plane at interface 1", "bonds_angstrom": {"Hf157": 2.158, "Zr194": 2.16, "Hf159": 2.169, "Zr193": 2.22}, "bader_charge": -1.38}], "with_the_defect": [{"place": "1.4 Å outside the electrode's outer plane at interface 1", "new_bonds_angstrom": {"Ti127–C375": 2.08, "Ti128–C375": 2.21, "Ti131–C375": 2.21, "Hf157–C375": 2.24, "Hf159–C375": 2.12}, "atoms_with_a_hole": [{"atom": "C375", "which": "added", "place": "1.4 Å outside the electrode's outer plane at interface 1", "bonds_angstrom": {"Ti127": 2.083, "Hf159": 2.116, "Ti131": 2.206, "Ti128": 2.206, "Hf157": 2.238}, "bader_charge": -2.01, "C 1s binding energy from the Fermi level, eV": {"r²SCAN": 282.13, "LAK": 282.1, "PBEsol": 282.46}}, {"atom": "Hf159", "which": "bonded to the added C", "place": "2.8 Å into the orthorhombic Hf₀.₅Zr₀.₅O₂ from the electrode's outer plane at interface 1", "bonds_angstrom": {"O172": 2.071, "C375": 2.116, "O175": 2.126, "O182": 2.173, "O181": 2.206, "O357": 2.277, "O360": 2.483}, "bader_charge": 2.52, "Hf 4f binding energy from the Fermi level, less that of gaseous HfF₄ from the vacuum, eV": {"r²SCAN": -8.91, "LAK": -8.75, "PBEsol": -8.87}, "its_gain_of_electrons_with_the_hole_in_r²SCAN": 0.45, "change_eV": {"r²SCAN": -0.79, "LAK": -0.79, "PBEsol": -0.72}, "parts_of_PBEsol's_change_eV": {"initial_state": -0.76, "final_state": 0.04}}, {"atom": "Ti127", "which": "bonded to the added C", "place": "in the electrode's outer plane at interface 1", "bonds_angstrom": {"N107": 2.055, "N106": 2.077, "C375": 2.083, "N102": 2.132, "O361": 2.143, "O145": 2.233}, "bader_charge": 1.77, "Ti 2p shift, eV": {"r²SCAN": -0.36, "LAK": -0.36, "PBEsol": -0.35}, "parts_of_PBEsol's_shift_eV": {"initial_state": -0.32, "final_state": -0.03}, "Ti 2p₃/₂ binding energy from the Fermi level, eV": {"r²SCAN": 454.8, "LAK": 454.66, "PBEsol": 455.25}, "change_eV": {"r²SCAN": -0.08, "LAK": -0.06, "PBEsol": -0.12}, "parts_of_PBEsol's_change_eV": {"initial_state": -0.28, "final_state": 0.16}}, {"atom": "O182", "which": "2.9 Å from the defect's centre", "place": "4.3 Å into the orthorhombic Hf₀.₅Zr₀.₅O₂ from the electrode's outer plane at interface 1", "bonds_angstrom": {"Zr194": 2.128, "Zr193": 2.158, "Hf159": 2.173, "Hf157": 2.217}, "bader_charge": -1.38, "O 1s shift, eV": {"r²SCAN": -0.15, "LAK": -0.16}, "O 1s binding energy from the Fermi level, eV": {"r²SCAN": 531.64, "LAK": 531.59}, "its_gain_of_electrons_with_the_hole_in_r²SCAN": 0.0}], "near_atoms_angstrom": {"C375": [0.0, 0.0, 0.0], "Ti127": [-1.35, -0.71, -1.42], "Hf159": [1.3, 0.89, 1.41], "Ti131": [1.59, -0.77, -1.32], "Ti128": [0.11, 1.76, -1.32], "Hf157": [-1.12, -1.28, 1.46], "O361": [-1.42, -2.48, -0.22], "O182": [-0.03, 0.02, 2.89], "O145": [-2.99, 0.19, -0.2], "N106": [0.14, -1.67, -2.51], "N107": [-1.38, 1.01, -2.54], "O360": [3.11, -0.06, 0.0], "N111": [1.66, 0.95, -2.46], "O359": [-1.41, 2.86, -0.22], "O357": [1.87, 2.61, 0.04], "O148": [1.84, -2.7, 0.04], "O181": [0.07, 2.49, 2.29]}, "PBEsol's initial-state changes of the near atoms' lines, with no hole, eV": {"Ti127 2p": -0.28, "Hf159 4f": -0.76, "Ti131 2p": -0.03, "Ti128 2p": -0.03, "Hf157 4f": -0.53, "O361 1s": -0.13, "O182 1s": -0.2, "O145 1s": -0.18, "N106 1s": -0.05, "N107 1s": -0.06, "O360 1s": -0.11, "N111 1s": -0.04, "O359 1s": -0.11, "O357 1s": -0.16, "O148 1s": -0.12, "O181 1s": -0.09}}], "agreement_of_the_functionals_on_the_changes": {"margin": 0.1, "all methods": {"on_each_atom's_sign": {"agree": 1, "disagree": 0, "too_close_to_tell": 1}, "on_each_pair's_order": {"agree": 1, "disagree": 0}}, "LAK against r²SCAN": {"on_each_atom's_sign": {"agree": 1, "disagree": 0, "too_close_to_tell": 1}, "on_each_pair's_order": {"agree": 1, "disagree": 0}, "mean_difference": 0.01, "mean_absolute_difference_as_percent_of_the_mean_size": 2.3, "mean_absolute_difference_in_changes_between_atoms_as_percent_of_their_mean_size": 2.8}, "PBEsol against r²SCAN": {"on_each_atom's_sign": {"agree": 1, "disagree": 0, "too_close_to_tell": 1}, "on_each_pair's_order": {"agree": 1, "disagree": 0}, "mean_difference": 0.015, "mean_absolute_difference_as_percent_of_the_mean_size": 12.6, "mean_absolute_difference_in_changes_between_atoms_as_percent_of_their_mean_size": 15.5}}, "median minutes for one hole on 32 CPUs, with each functional starting from the last one's orbitals": {"PBEsol": 28.8, "r²SCAN": 26.0, "LAK": 23.1}, "run_times": ["single points of the ground state in VASP, in PBEsol, then r²SCAN, then LAK, 2 runs (374 atoms): 4,543 to 4,560 s each on 32 vCPUs (AMD EPYC, Intel Xeon).", "single points with a core hole in VASP, in PBEsol, then r²SCAN, then LAK, 14 runs (374 atoms): 2,903 to 10,112 s each on 32 vCPUs (AMD EPYC, Intel Xeon)."]}